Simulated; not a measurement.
{"formula": "Rb2KYbF6", "space_group": "P2_1/c", "property": "relaxed structure and formation energy", "method": {"name": "r²SCAN", "program": "our DFT code", "known_error": "On oxides and halides in our tests, it missed measured formation enthalpies by 0.07 eV per atom and volumes by 1% on average. Its competing phases and elements may have used any of our builds. Put on one zero, their energies agreed within 0.13 meV per atom in nine of ten, but about one magnetic run in fifty ended in another state."}, "notes": ["A learned potential took the relaxation's first steps, and DFT finished it. No distortion of lower symmetry was looked for, except any that an order of spins or orbitals brings, so the crystal may be unstable against one.", "The values with spin–orbit coupling rest on a further run, with no atom moved and the spins started along c. All the others leave it out. In our tests on six compounds, our DFT code and VASP differed by 0.01 eV per atom on average in the coupling's effect on the formation energy.", "The hull is built from a list of measured and predicted phases of these elements, in the same method. Most of those were relaxed by a learned potential and then loosely by DFT, which in a few left the potential's cell as it was.", "A label such as F1 counts that element's sites, in the structure's order.", "The formation energy is relative to bcc Rb, bcc K, fcc Yb and F₂ molecules.", "Our list of phases has no other structure of this formula, so none was compared.", "r²SCAN binds trivalent Yb too weakly, by about 0.6 eV for each Yb atom beyond its usual error, and divalent YbCl₂ by 0.4, in our tests against measurement. It also puts Yb's filled 4f levels too high, which narrows the gap of a compound of divalent Yb or closes it.", "Beside the open 4f shell of trivalent Ce, Eu or Yb, the gap in r²SCAN usually opens at the 4f levels, and was 4 to 8 times too narrow in our tests on five oxides.", "With spin–orbit coupling a gap in r²SCAN is usually too narrow, so it needn't be nearer the real one than the gap without.", "r²SCAN can choose the wrong magnetic order, or give one to a crystal that really has none."], "caution": "Some of these results are doubtful; see the notes after them.", "values": {"formation_energy_eV_per_atom": -3.457, "energy_above_hull_meV_per_atom": 0, "cohesive_energy_eV_per_atom": 4.42, "band_gap_eV": 1.22, "gap_is_direct": true, "least_direct_gap_eV": 1.22, "density_g_per_cm3": 4.25, "volume_Å3_per_atom": 19.43, "magnetic_order": "ferromagnetic", "kind_of_order_is_decided_in_this_method": false, "net_moment_μB_per_formula_unit": 1.0, "formation_energy_with_spin_orbit_eV_per_atom": -3.469, "band_gap_with_spin_orbit_eV": 0.91, "dimensions_of_bonding": 3, "is_polar": false, "nearest_neighbours_Å": {"Yb–F": 2.14, "K–F": 2.59, "Rb–F": 2.8}, "neighbours": {"Rb": "8 F at 2.80 to 3.31 Å [1 more F at 3.75 Å]", "K": "6 F (4 at 2.59 and 2 at 2.61 Å) [KF₆ octahedron, angles 86 to 94°]", "Yb": "6 F (4 at 2.14 and 2 at 2.15 Å) [YbF₆ octahedron]", "F1": "1 Yb at 2.14 Å, 1 K at 2.59 Å and 3 Rb (1 at 2.82, 1 at 3.08 and 1 at 3.22 Å)", "F2": "1 Yb at 2.15 Å, 1 K at 2.61 Å and 3 Rb (1 at 2.83, 1 at 3.04 and 1 at 3.31 Å)", "F3": "1 Yb at 2.14 Å, 1 K at 2.59 Å and 2 Rb at 2.80 and 2.86 Å"}, "shortest_distances_of_other_pairs_Å": {"Rb–K": 3.78, "Rb–Yb": 3.79}, "lowest_mixture_of_other_formulas": [{"formula": "Rb3YbF6", "space_group": "P2_1/c", "share_of_atoms": 0.667, "formation_energy_eV_per_atom": -3.44, "structure_is_by_analogy": true}, {"formula": "K2YbF5", "space_group": "Pnma", "share_of_atoms": 0.267, "formation_energy_eV_per_atom": -3.611, "structure_is_by_analogy": true}, {"formula": "KF", "space_group": "Fm-3m", "share_of_atoms": 0.067, "formation_energy_eV_per_atom": -2.929, "structure_is_from": "the Materials Project"}], "energy_above_that_mixture_meV_per_atom": -6}, "structure": {"cell": {"a": 6.456, "b": 6.59, "c": 11.147, "beta": 124.99}, "sites": [["Rb", "4e", 0.2363, 0.0421, 0.7485], ["K", "2a", 0, 0, 0], ["Yb", "2d", 0.5, 0, 0.5], ["F", "4e", 0.1939, 0.1866, 0.4589], ["F", "4e", 0.2649, 0.7386, 0.4491], ["F", "4e", 0.3616, 0.0369, 0.275]], "relaxed_in": "r²SCAN", "before_relaxation": {"source": "a guess, made by putting other elements into another crystal's structure, and relaxing or resizing it with learned potentials", "space_group": "P2_1/c", "cell": {"a": 6.427, "b": 6.589, "c": 11.155, "beta": 124.97}, "sites": [["Rb", "4e", 0.234, 0.0463, 0.7477], ["K", "2a", 0, 0, 0], ["Yb", "2d", 0.5, 0, 0.5], ["F", "4e", 0.1908, 0.1848, 0.4591], ["F", "4e", 0.2641, 0.7359, 0.4442], ["F", "4e", 0.3668, 0.036, 0.2755]]}}, "notes_on_the_results": {"notes": ["The lowest orders that were compared lie within 1 meV per magnetic atom of each other, so in this method the crystal would order only below about 10 K, if at all, unless other pairs of spins couple more strongly.", "The relaxed crystal is itself among the listed phases, one built by analogy with a form of Rb₂KYF₆.", "The magnetic order is undecided, since the lowest states are too close to rank with confidence.", "The band gap is direct, at Γ. Both edges of the gap belong to the minority spin. The conduction bands are as low at the zone-boundary point k = (0, 0.5, 0.5), to within 0.01 eV. Here k is in the reciprocal axes of the conventional cell."]}, "run_times": {"relaxation_and_ground_state": ["The learned potential PET-MAD, first guess at the structure, which DFT may not use (20 atoms): 13 s on 4 vCPUs (AMD EPYC).", "Our DFT code, r²SCAN single point, 7 runs (20 atoms): from 26 s (18 k-points, spin-polarised, light settings) to 69 s (24 k-points, spin-polarised) on 4 vCPUs (Intel Xeon), summing to 4.4 min.", "Our DFT code, r²SCAN single point, 9 runs (spin-polarised): from 16 s (40 atoms, 12 k-points, light settings) to 88 s (40 atoms, 48 k-points) on 16 vCPUs (Intel Xeon), summing to 6.5 min.", "Our DFT code, r²SCAN relaxation (20 atoms, 24 k-points, spin-polarised, 5 steps): 12 s on 16 vCPUs (AMD EPYC).", "Our DFT code, r²SCAN single point with band energies, 3 runs (20 atoms, spin-polarised): from 17 s (18 k-points, bands at 17 k-points) to 68 s (96 k-points, bands at 85 k-points) on 16 vCPUs (Intel Xeon), summing to 2.2 min.", "Our DFT code, r²SCAN+SOC single point with band energies, 2 runs (20 atoms, 18 k-points): 43 s (with a search for the band edges over many further k-points) and 48 s (bands at 17 k-points) on 16 vCPUs (Intel Xeon).", "Together these used 3.1 vCPU-hours."]}}